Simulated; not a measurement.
{"formula": "Nb3Te", "space_group": "Pm-3n", "property": "vacancy", "of": {"defect": "Te vacancy", "ends_as": "Nb on Te's site beside a vacancy of Nb", "charge": 0}, "method": {"name": "r²SCAN supercell, relaxed in a fixed cell", "program": "dft", "known_error": "In 25 pure metals the vacancy's energy was 0.3 eV from the measured one on average and up to 1.1 eV off; no alloy or metallic compound was checked, and of magnetic compounds only two oxides, whose O vacancies were 0.3 and 0.9 eV too high."}, "notes": ["It is in a supercell of 64 atoms that repeats every 10.5 Å.", "In the compound the chemical potential of Te is at most its element's, and wherever it is lower, the vacancy costs less by as much.", "The values leave out spin–orbit coupling.", "The remaining notes are on the crystal's structure and ground state.", "The measured crystal that matches it was made under high pressure, and may be only metastable at normal pressure."], "values": {"formation_energy_with_its_atom_put_in_its_element_eV": 2.74, "the_same_with_no_atom_moved_eV": 3.76, "element_as": "trigonal Te (space group P3_121)", "change_of_net_moment_muB": 0.0}, "structure": {"cell": {"a": 5.269}, "sites": [["Nb", "6c", 0.25, 0, 0.5], ["Te", "2a", 0, 0, 0]], "relaxed_in": "r²SCAN", "starting_structure": "a measured one from the Crystallography Open Database"}, "ground_state": {"method": "r²SCAN", "program": "dft", "energy_above_hull_meV_per_atom": 29, "magnetic_order": "none"}, "notes_on_the_results": {"notes": ["Relaxing moves the nearest atoms: 12 Nb by between 2.87 Å inwards and 0.03 Å outwards. One Nb atom moves into the empty site and leaves its own, so the defect is an antisite beside a vacancy of Nb. The distances that shorten by 0.4 Å or more, to under 3.6 Å, are 4 Nb–Nb from 4.93 to 2.96 Å, 1 Nb–Nb from 5.27 to 2.96 Å and 1 Nb–Nb from 5.89 to 3.06 Å.", "A learned potential (PET-OMat) gave DFT its first guess. It also pushed the atoms around this vacancy to look for other minima, and the lowest that it reached in that way led DFT to the form that counts. Such a search can miss a still lower one. Also relaxed: the same site from the undistorted crystal, 0.93 eV higher (its largest move is Nb's 0.04 Å). That comparison is only on the relaxation's coarser k-points."]}, "run_times": {"this_property": ["The learned potential PET-OMat, relaxations of a supercell with a vacancy (63 atoms, 1 defect position): 32 s on 16 vCPUs (AMD EPYC).", "r²SCAN relaxation in a fixed cell, 3 runs (3×3×3 k-mesh): from 26 s to 97 s (both of those: 63 atoms, 5 steps) on 16 vCPUs (AMD EPYC), summing to 3.5 min.", "r²SCAN single point, 6 runs (63 atoms): from 17 s (3×3×3 k-mesh) to 5.1 min (128 k-points) on 16 vCPUs (AMD EPYC), summing to 12 min.", "r²SCAN single point, 2 runs (8 atoms): 6 s (6×6×6 k-mesh) and 10 s (1,024 k-points) on 4 vCPUs (AMD EPYC).", "Together these used 4.3 vCPU-hours.", "Its runs, timed or not, include those on the perfect crystal, but not any shared ones behind its element's energy."]}}